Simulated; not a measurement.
{"film": "amorphous Nb₂O₅", "guest": "Nb", "charge": "+5", "method": "Plane-wave PAW DFT in our DFT code, at Γ, in fixed periodic cells with one added atom of the guest. Many starts were proposed by a learned potential, and r²SCAN found every structure here, with a cutoff of 330 eV, coarse grids and a held total spin. Energies are single points at those structures, with a free spin and the program's search for lower electronic states, in r²SCAN, r²SCAN+rVV10 and PBEsol at 570 eV, and in HSE06 and DD-PBE0 at 510 eV. (The cutoffs are smooth, and the program's warnings quote their upper ends, 10% higher.) Another method may prefer another site, spin or path than r²SCAN's. DD-PBE0 is PBE0 with 1/ε∞ of exact exchange, here 0.21. A full shell with a wide gap was tested for a magnetic state only in r²SCAN. There is no spin–orbit coupling, and no thermal or zero-point term. A cell's highest filled and lowest empty Kohn–Sham levels are given where they lie at the guest, shifted for its images, which can put them outside the gap.", "cells": "The film is modelled by 6 periodic cells, with no surface, which were chosen from 8 for a low energy and a wide gap. First the learned potential PET-MAD-S 1.6 quenched them from the melt at a median rate of about 60 K/ps, with springs to keep hot anions from pairing. r²SCAN, in an earlier build of our DFT code, then aged each by keeping whichever of over 100 local disturbances lowered it, and r²SCAN+rVV10 relaxed it to zero stress. This record uses 2 of them.", "check_against_measurements": "This film and charge haven't been checked. In the method's main check, which it missed, singly charged ions' barriers in SiO₂ and As₂Se₃ were about a quarter too low. Six looser comparisons were from 56% too low to 31% too high, and four disputed or doubtful measurements were missed by factors of 2 to 9.", "known_errors": "Cells' barriers scatter by a median 21% of their mean. A missed chain leaves a barrier too high, and a missed site too low. Searched twice as hard from another seed, 11 barriers under 2.8 eV moved by a mean of 7% (37% at worst). Higher ones are usually too high: 11 moved by a mean of 12% (39% at worst), mostly downwards. The RPA, at r²SCAN's structures, differed from 113 full shells' barriers by a mean of 4%, and VASP's r²SCAN from 14 barriers by 1%. In cells four times as large, 9 barriers at charge +1 moved by a mean of 1.4%, and 3 other saddles weren't found again. Real films have rarer and deeper traps, and other defects, than a few small cells do.", "film_alone": {"atoms_in_a_cell": {"Nb": 30, "O": 75}, "density_g_per_cm3": 4.68, "r²SCAN_permittivity_at_Γ_as_a_median_of_three_cells": {"static": 28.26, "optical": 4.8}, "gap_at_Γ_eV": {"r²SCAN": 3.12, "r²SCAN+rVV10": 3.12, "PBEsol": 2.72, "HSE06": 4.12, "DD-PBE0": 4.53}}, "definitions": "A cell's barrier is the highest top on the lowest chain of hops found that takes the guest from its lowest site to a site at least 10 Å away, and counts from the lowest site. The search, in r²SCAN, pulled the guest from the low sites in many directions, ran elastic bands between some of them, converged the saddles that mattered, and relaxed to both sides of each. The other methods were run only at the first site and r²SCAN's one or two highest tops, so they can miss their own highest. It's that atom's own barrier, with no field and no other defect. The charge is the whole cell's, and the barrier has no correction for its images. The film's strain energy is that of its atoms as they stand, with the guest taken away, over the untouched film. Its lasting change compares the last site with the first, each emptied and relaxed. Two of the film's atoms count as bonded up to 0.33 Å over their covalent radii's sum, unless both are Si, Ge, B or P and they share two or more N, O or C neighbours. A bond is listed as broken or made only if their distance also changes by over 0.5 Å, and a metal's contacts with metals, Si or Ge aren't listed.", "this_charge's_mean_energy_over_the_stablest_at_mid-gap_eV": {"r²SCAN": 0.0, "HSE06": 0.0}, "mean_barrier_eV": {"r²SCAN": 3.65, "r²SCAN+rVV10": 3.63, "PBEsol": 3.73, "HSE06": 3.8, "DD-PBE0": 3.72}, "methods_spread_percent_of_r²SCAN's": 5, "methods_agree_on_the_cells'_order": true, "rates": {"about": "log₁₀ of the rate a second of such a move, from each method's mean barrier, with an assumed prefactor of 10¹³ a second, no field, and the film and the charge unchanged. An error of 0.2 eV is 1.5 powers of ten at 400 °C.", "100 °C": {"r²SCAN": -36.3, "r²SCAN+rVV10": -36.0, "PBEsol": -37.4, "HSE06": -38.3, "DD-PBE0": -37.2, "r²SCAN's_slowest_and_fastest_cells": [-44.9, -27.6]}, "400 °C": {"r²SCAN": -14.3, "r²SCAN+rVV10": -14.2, "PBEsol": -14.9, "HSE06": -15.5, "DD-PBE0": -14.9, "r²SCAN's_slowest_and_fastest_cells": [-19.1, -9.5]}}, "by_cell": {"cell 1": {"search": "5 paths that a learned potential proposed, 256 pulls and 10 bands met 296 sites and 37 converged saddles, in 18,256 force calls, of which the last 4,564 gained little or nothing.", "barrier_eV": {"r²SCAN": 4.29, "r²SCAN+rVV10": 4.27, "PBEsol": 4.25, "HSE06": 4.47, "DD-PBE0": 4.38}, "r²SCAN": {"lowest_site": {"film's_bonds_changed": {"broken": {"Nb–O": 21}, "made": {"Nb–O": 21}}, "guest's_Bader_charge_e": 2.87, "cell's_moment_μB": 0, "film's_strain_energy_eV": 8.97}, "highest_top": {"distance_from_the_lowest_site_Å": 3.1, "film's_bonds_changed_since_then": {"broken": {"Nb–O": 9}, "made": {"Nb–O": 6}}, "guest's_Bader_charge_e": 2.8, "cell's_moment_μB": 0, "film's_strain_energy_eV": 12.7, "atoms_within_3.6_Å_of_the_guest_xyz": "O -1.78 0.22 0.09; O 0.52 0.53 -1.68; O 1.32 0.80 1.07; O 0.07 -1.70 0.92; O -0.61 -2.44 -1.63; O -0.99 1.04 2.71; Nb 3.08 0.11 0.55; O 2.81 -1.20 -0.71; O -0.15 3.05 0.76; O -1.71 2.41 -1.23; Nb -0.87 -3.09 0.15; O 2.75 1.94 -0.81; Nb -3.18 1.27 -0.87; Nb 1.79 1.73 -2.59"}, "hops": [{"top_is": "the highest point of a pull or a band, as no saddle converged", "neighbours_there_Å": "O 1.80, O 1.89, O 2.00, O 2.07, O 2.08, O 2.40", "guest_moves_Å": 2.2, "film's_largest_move_Å": 1.1, "lesser_sites_passed": 1}, {"top_is": "the highest point of a pull or a band, as no saddle converged", "neighbours_at_the_top_Å": "O 1.84, O 1.92, O 2.00, O 2.05, O 2.12, O 2.22", "guest_moves_Å": 0.3, "film's_largest_move_Å": 0.7}, {"neighbours_at_the_top_Å": "O 1.81, O 1.83, O 1.89, O 1.97, O 2.75", "guest_moves_Å": 2.1, "film's_largest_move_Å": 1.2, "lesser_sites_passed": 6}, {"neighbours_there_Å": "O 1.90, O 1.99, O 2.02, O 2.06, O 2.07, O 2.08, O 2.19", "guest_moves_Å": 3.8, "film's_largest_move_Å": 2.5, "lesser_sites_passed": 1}, {"neighbours_at_the_top_Å": "O 1.83, O 1.85, O 1.94, O 2.02, O 2.11, O 2.65", "guest_moves_Å": 2.8, "film's_largest_move_Å": 2.3, "lesser_sites_passed": 3}, {"neighbours_there_Å": "O 1.86, O 1.91, O 1.97, O 1.98, O 2.03, O 2.44", "guest_moves_Å": 4.5, "film's_largest_move_Å": 2.1, "lesser_sites_passed": 7}], "film's_bonds_changed_at_the_end": {"broken": {"Nb–O": 15}, "made": {"Nb–O": 13}}, "lasting_change_in_the_film_eV": 0.91}}, "cell 2": {"search": "7 paths that a learned potential proposed, 416 pulls and 24 bands met 349 sites and 46 converged saddles, in 23,561 force calls, of which the last 4,165 gained little or nothing.", "barrier_eV": {"r²SCAN": 3.01, "r²SCAN+rVV10": 2.98, "PBEsol": 3.2, "HSE06": 3.14, "DD-PBE0": 3.06}, "r²SCAN": {"lowest_site": {"film's_bonds_changed": {"broken": {"Nb–O": 10}, "made": {"Nb–O": 9}}, "guest's_Bader_charge_e": 2.84, "cell's_moment_μB": 0, "film's_strain_energy_eV": 8.54}, "highest_top": {"distance_from_the_lowest_site_Å": 9.0, "film's_bonds_changed_since_then": {"broken": {"Nb–O": 4}, "made": {"Nb–O": 2}}, "neighbours_Å": "O 1.89, O 1.90, O 1.91, O 2.03, O 2.29, O 2.39", "guest's_Bader_charge_e": 2.84, "cell's_moment_μB": 0, "lowest_empty_level": {"over_the_film's_valence_edge_eV": 2.37, "share_on_the_guest": 0.38}, "film's_strain_energy_eV": 8.74, "atoms_within_3.6_Å_of_the_guest_xyz": "O -0.50 -1.08 -1.47; O -0.36 1.72 -0.72; O 0.19 0.40 1.86; O 1.24 -1.50 0.56; O 1.85 -0.06 -1.34; O -1.91 -1.34 0.52; Nb 1.47 -2.11 -1.55; Nb 2.15 -0.76 2.16; O -2.86 0.89 -1.04; Nb -2.54 -1.35 -1.42; O 1.56 2.82 0.97; O -2.17 0.96 2.41; O 3.41 0.18 1.00"}, "hops": [{"top_eV": 2.95, "next_site_eV": 1.04, "neighbours_there_Å": "O 1.83, O 1.91, O 1.93, O 2.06, O 2.15, O 2.27", "guest_moves_Å": 3.0, "film's_largest_move_Å": 1.2, "lesser_sites_passed": 2}, {"top_eV": 2.84, "top_is": "the highest point of a pull or a band, as no saddle converged", "neighbours_at_the_top_Å": "O 1.83, O 1.85, O 1.95, O 1.98, O 2.13", "next_site_eV": 1.35, "neighbours_there_Å": "O 1.79, O 1.83, O 1.94, O 1.99, O 2.31", "guest_moves_Å": 2.2, "film's_largest_move_Å": 1.0, "lesser_sites_passed": 2}, {"top_eV": 2.63, "neighbours_at_the_top_Å": "O 1.81, O 1.82, O 1.97, O 2.06, O 2.13, O 2.76", "next_site_eV": 1.6, "neighbours_there_Å": "O 1.82, O 1.93, O 2.05, O 2.06, O 2.09, O 2.17", "guest_moves_Å": 1.9, "film's_largest_move_Å": 1.1, "lesser_sites_passed": 3}, {"top_eV": 2.85, "next_site_eV": 1.31, "guest_moves_Å": 3.0, "film's_largest_move_Å": 1.7, "lesser_sites_passed": 2}, {"top_eV": 3.01, "neighbours_at_the_top_Å": "O 1.89, O 1.90, O 1.91, O 2.03, O 2.29, O 2.39", "next_site_eV": 1.14, "guest_moves_Å": 3.2, "film's_largest_move_Å": 1.4, "lesser_sites_passed": 3}, {"top_eV": 2.64, "top_is": "the highest point of a pull or a band, as no saddle converged", "next_site_eV": 1.45, "guest_moves_Å": 3.1, "film's_largest_move_Å": 1.7, "lesser_sites_passed": 6}], "film's_bonds_changed_at_the_end": {"broken": {"Nb–O": 9}, "made": {"Nb–O": 9}}, "lasting_change_in_the_film_eV": -0.12}}}, "doubts": ["Some of these results are doubtful; see the notes after them."], "notes_on_the_results": {"doubts": ["In cell 1 the guest leaves the film damaged, so a lower way probably exists, which may be a collective one."]}, "run_times": ["further relaxations at one charge, in r²SCAN at the searches' cutoff, in our DFT code, 2 runs (106 atoms): 108 to 111 s each on one H100.", "a stretch of the search for hops, in r²SCAN at the searches' cutoff, in our DFT code, 5 runs (106 atoms): 397 to 1,179 s each on one H100.", "searches for saddles and their ends with a learned potential, and not DFT, 4 runs (106 atoms): 366 to 769 s each on one shared H100.", "saddles from proposed paths, in r²SCAN at the searches' cutoff, in our DFT code, 2 runs (106 atoms): 143 to 157 s each on one H100.", "single points in r²SCAN, with the search for lower states, in our DFT code, 8 runs (105 to 106 atoms): 274 to 1,081 s each on 8 vCPUs (AMD EPYC 9755).", "single points in r²SCAN, then r²SCAN+rVV10, then PBEsol, with the search for lower states, in our DFT code, 6 runs (106 atoms): 145 to 257 s each on 8 vCPUs (AMD EPYC 9755).", "single points in HSE06, then DD-PBE0, with the search for lower states, in our DFT code, 6 runs (106 atoms): 17 to 30 s each on one H100.", "relaxations of the film with the guest taken out, in r²SCAN at the searches' cutoff, in our DFT code, 2 runs (105 atoms): 454 to 523 s each on 4 vCPUs (AMD EPYC 9755).", "bands that could complete a lower chain, in r²SCAN at the searches' cutoff, in our DFT code (106 atoms): 43 s on one H100."]}